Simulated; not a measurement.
{"formula": "BaAg2Zn4", "space_group": "I4/mmm", "property": "electric field gradients and quadrupole couplings", "method": {"name": "r²SCAN", "program": "dft", "known_error": "In our tests on 74 crystals, 83 quadrupole couplings of various elements lay typically 10% from the measured ones, and within 25% four times in five, though small ones can be far off."}, "notes": ["The gradients are for atoms at rest. Vzz is the tensor's principal value of largest size. A coupling is the size of eQVzz/h, for the isotope's tabulated quadrupole moment Q (Stone, IAEA, INDC(NDS)-0833, 2021)."], "caution": "Some of these results are doubtful; see the notes after them.", "values": {"sites": {"Ba": {"Vzz_1e21_V_per_m2": -2.6, "asymmetry": 0.0, "isotope": "137Ba", "quadrupole_coupling_size_MHz": 14.8, "highest_NQR_line_MHz": 7.42}, "Ag": {"Vzz_1e21_V_per_m2": -2.01, "asymmetry": 0.0}, "Zn": {"Vzz_1e21_V_per_m2": -2.57, "asymmetry": 0.57, "Vzz_axis": "at right angles to c", "isotope": "67Zn", "quadrupole_coupling_size_MHz": 7.59, "highest_NQR_line_MHz": 2.15}}}, "structure": {"cell": {"a": 6.986, "c": 5.547}, "sites": [["Ba", "2a", 0, 0, 0], ["Ag", "4d", 0, 0.5, 0.25], ["Zn", "8h", 0.3152, 0.3152, 0]], "relaxed_in": "r²SCAN", "starting_structure": "a calculated one from the Alexandria database"}, "ground_state": {"method": "r²SCAN", "program": "dft", "energy_above_hull_meV_per_atom": 108, "magnetic_order": "none"}, "notes_on_the_results": {"notes": ["At Ba and Ag, a coarser mesh of k-points may change the gradient by up to a quarter, or by 0.04 × 10²¹ V/m² where it is small."]}, "run_times": {"this_property": ["r²SCAN single point with electric field gradients (7 atoms, 2,916 k-points): 18 s on 16 vCPUs (Intel Xeon).", "r²SCAN single point with electric field gradients (7 atoms, 1,372 k-points): 33 s on 4 vCPUs (Intel Xeon).", "Together these used 7.0 vCPU-minutes."]}}